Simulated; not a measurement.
{"formula": "HgMn5Cl12", "space_group": "C2/m", "property": "refractive index and optical absorption", "method": {"name": "r²SCAN+U+rVV10 by independent particles, moved to HSE06's gap, without excitons, local fields, phonons or spin–orbit coupling", "program": "dft", "known_error": "We have no test on magnets, and in our tests on 54 other crystals with direct gaps over 1.2 eV, it missed the refractive index measured below the gap by 3% on average."}, "notes": ["In a magnet one shift for all transitions is crude, and those within an ion's own shell, which colour many such crystals, are missing. Local fields would lower the index and the absorption most for light polarised perpendicular to its layers. In our tests on four layered semiconductors, that index less the one within the layers was 0.2 to 0.6 too high, so a large birefringence may be half the real one, and a small one many times too small or of the wrong sign. If p, d or f levels of Hg form a band edge, spin–orbit coupling mixes them, which can brighten a weak or forbidden transition, though not one that parity forbids.", "The onsets share the error of HSE06's gap. We have no test on such magnets, and in our tests on 44 magnetic insulators of 3d metals HSE06 missed the measured gap by 0.7 eV on average.", "The remaining notes are on the crystal's structure and ground state.", "In our tests on five chlorides and bromides, the gap in r²SCAN with a U was up to 1.5 eV too narrow.", "r²SCAN+U+rVV10 can choose the wrong magnetic order, or give one to a crystal that really has none."], "caution": "The crystal's structure or ground state is in some doubt; see the notes after the results.", "values": {"refractive_index_at_long_wavelengths": 1.85, "electronic_permittivity": 3.44, "refractive_index_at_589_nm": 1.89, "refractive_index_at_589_nm_by_polarisation": {"perpendicular to the ab plane": 1.85, "along b": 1.91, "along a": 1.91}, "birefringence_at_long_wavelengths": 0.053, "birefringence_at_589_nm": 0.058, "abbe_number": 34, "onset_of_direct_absorption_at_1_per_μm_eV": 4.07, "onset_above_band_gap_eV": 0.35, "onset_of_direct_absorption_at_10_per_μm_eV": 5.29, "direct_absorption_at_589_nm_per_μm": 0, "efficiency_of_an_ideal_solar_cell_0.5_μm_thick_by_direct_absorption_percent": 0.1}, "structure": {"cell": {"a": 6.452, "b": 11.177, "c": 11.825, "beta": 79.53}, "sites": [["Hg", "2a", 0, 0, 0], ["Mn", "2d", 0, 0.5, 0.5], ["Mn", "4g", 0, 0.3333, 0], ["Mn", "4h", 0, 0.1667, 0.5], ["Cl", "4i", 0.2057, 0, 0.3816], ["Cl", "4i", 0.3905, 0, 0.8767], ["Cl", "8j", 0.2063, 0.3335, 0.3818], ["Cl", "8j", 0.1336, 0.1747, 0.1233]], "relaxed_in": "r²SCAN+U+rVV10 (U = 1.7 eV on Mn)", "starting_structure": "a calculated one from the Alexandria database"}, "ground_state": {"method": "r²SCAN+U+rVV10", "program": "dft", "energy_above_hull_meV_per_atom": 9, "magnetic_order": "ferrimagnetic", "kind_of_order_is_decided_in_this_method": false}, "notes_on_the_results": {"notes": ["Every transition is moved up by 0.84 eV, which makes the least direct gap 3.72 eV, as in HSE06. That is also its band gap. The calculated cell is nearly 3 copies of a smaller one, whose bands it folds together, so the least direct gap here may be an indirect gap of that smaller cell.", "The transition across r²SCAN+U+rVV10's least direct gap, at Γ in this cell's folded zone, is forbidden or nearly so: its Kane energy 2|p|²/m is under 0.01 eV. The first transition at that point whose mean Kane energy is 1 eV or more lies 1.07 eV higher.", "Direct absorption that is under 1 per μm, but can still matter in a thick piece, begins at the least direct gap of 3.72 eV.", "The polarisations' onsets lie close together: their spread, from where one reaches 1 per μm to where all do, is 0.06 eV.", "Up to 11 eV, the mean ε₂, smoothed by 0.1 eV, has peaks of 0.17 at 4.2 eV, 1.6 at 5.5 eV, 4.7 at 8.9 eV and 4.9 at 10.8 eV.", "The remaining notes are on the crystal's structure and ground state.", "The magnetic order is undecided, since the lowest states are too close to rank with confidence."]}, "run_times": {"this_property": ["HSE06 single point with band energies (18 atoms, 24 k-points, bands at 6 k-points, spin-polarised): 47 s on 16 vCPUs (AMD EPYC).", "r²SCAN+U+rVV10 single point with independent-particle optics (18 atoms, 96 k-points, 195 bands, k·p interpolation between the k-points, spin-polarised): 55 s on 16 vCPUs (AMD EPYC).", "r²SCAN+U+rVV10 single point with independent-particle optics (18 atoms, 96 k-points, 1 k-point for the optics, 60 empty bands, spin-polarised): 93 s on 16 vCPUs (Intel Xeon).", "Together these used 52 vCPU-minutes."]}}